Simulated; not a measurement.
{"formula": "Mn2Fe3Zn", "space_group": "P4/mmm", "property": "orbital make-up of the electronic states", "method": {"name": "r²SCAN, with Löwdin's projections of the states", "program": "our DFT code", "known_error": "In our tests on 61 crystals, our DFT code and VASP agreed within 0.05 eV on a centre and 1 point on a share nine times in ten, but another choice of orbitals often changes a share by 10 to 60% of itself, and typically moves a centre by 0.1 eV, or by 0.3 for an early metal's d and 0.7 for a metal's p."}, "notes": ["Our DFT code projects the states on free atoms' orbitals, made orthogonal by Löwdin's method, and our own script averages over energy, so counts and shares are approximate.", "A shell's centre is the mean energy of the middle 80% of its filled states, over all its element's atoms, and its marks are the means around their 10% and 90% points. Its count includes its share of the bonds, so a formally empty shell has one too.", "In our tests against measurement (in arXiv:1505.05245 and arXiv:2007.11150), r²SCAN put the d states of Zn and Cd 1.6 to 3.2 eV too high.", "Energies are from the Fermi level, and states are counted down to −12 eV, or −17 for Zn 3d. A shell may have gaps between its marks, so its centre is a mean and needn't be a level. Weight in a distant band can pull a mark far out, and the centre too.", "Densities of states are of both spins, and are converged to about 5%, except beside narrow peaks and in dips. Those at the Fermi level are averaged over about 0.1 eV, so beside a steep edge they take in its tail.", "The rest of the states lies in shells that aren't named, such as most elements' outer s, or in no orbital, as between the atoms. Most metals' empty p shells aren't projected on, so their neighbours' counts and shares take in part of that weight.", "The remaining notes are on the crystal's structure and ground state.", "r²SCAN puts the magnetic metals Cr, Fe and Co too low in energy beside many of their compounds, so one that has been made can seem unstable, most of all where that element is among its competing phases.", "r²SCAN can give a metal moments that are too large, or that the real one lacks, and can choose the wrong order.", "r²SCAN's large moments on Mn made several metals' volumes over 5% too large in our tests."], "caution": "The crystal's structure or ground state is in some doubt; see the notes after the results.", "structure": {"cell": {"a": 2.583, "c": 11.561}, "sites": [["Mn", "2g", 0, 0, 0.1667], ["Fe", "1c", 0.5, 0.5, 0], ["Fe", "2h", 0.5, 0.5, 0.3338], ["Zn", "1b", 0, 0, 0.5]], "relaxed_in": "r²SCAN", "starting_structure": "a calculated one from the Alexandria database"}, "values": {"filled_shells": {"Mn 3d": {"electrons_per_atom": 5.7, "centre_eV": -2.78, "lower_mark_eV": -4.7, "upper_mark_eV": -1.1}, "Fe 3d": {"electrons_per_atom": 6.8, "centre_eV": -2.8, "lower_mark_eV": -4.6, "upper_mark_eV": -0.9}, "Zn 3d": {"electrons_per_atom": 10.0, "centre_eV": -7.63, "lower_mark_eV": -8.1, "upper_mark_eV": -7.0}}, "states_at_the_fermi_level_per_eV_per_atom": 0.45, "mean_states_per_eV_per_atom_in_ranges_from_the_fermi_level": {"−1.5 to 0 eV": 0.85, "−0.3 to 0 eV": 0.49, "0 to 0.3 eV": 0.63, "0 to 1.5 eV": 0.96}, "shares_at_the_fermi_level_percent": {"Fe 3d": 55, "Mn 3d": 23, "the rest": 22}, "states_at_the_fermi_level_per_eV_per_atom_of_its_element": {"Mn 3d": 0.31, "Fe 3d": 0.5, "Zn 3d": 0.008}}, "ground_state": {"method": "r²SCAN", "program": "our DFT code", "energy_above_hull_meV_per_atom": 132, "magnetic_order": "ferrimagnetic"}, "notes_on_the_results": {"notes": ["Within 1.5 eV of the Fermi level the density of states, per eV and atom and averaged over about 0.1 eV, is highest (1.46) at the lower end of that range. Within 1.5 eV of the Fermi level it is lowest (0.41) at −0.10 eV.", "The remaining notes are on the crystal's structure and ground state.", "In its magnetic order, a distortion shifts atoms by up to 0.02 Å, which is averaged out in the structure that is given."]}, "run_times": {"this_property": ["Our DFT code, r²SCAN single point with density of states (6 atoms, 588 k-points, 3,750-point k-mesh for the density of states, spin-polarised): 50 s on 16 vCPUs (Intel Xeon)."]}}